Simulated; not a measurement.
{"series": "Ions by the loss of OMe from MH(OMe)3, in the gas", "what_changes": "the central atom, M", "about": "These values are gathered from the members' own records, and the series may have further members that aren't given here. A pair of members is compared in the methods that have both. The methods disagree on it if two put it in opposite orders, each by more than any stated margin, and it's otherwise too close to tell if one is within that margin. Signs are counted likewise. A percentage is null where the mean size is within the margin. Agreement between methods doesn't show that they're right.", "quantities": [{"quantity": "the threshold at 0 K of dissociative attachment, with the electron on what is lost, in eV", "methods_and_checks": ["A threshold is the least energy that an electron has to bring for the parts at rest, with no barrier or resonance calculated, and a negative one means that the step gives out energy. Single points in PySCF, in a triple-zeta basis with diffuse functions (quadruple zeta for CCSD(T)), on ωB97X-D3(BJ) structures, with a shared spin–orbit shift and, unless the value is vertical, zero-point energy. A member may never have been made. Each ion has the lowest form that any start reached. Other isomers weren't searched for, and may lie lower. Thresholds of attachment aren't checked against measurements."], "members": [{"member": "e⁻ + SiH(OMe)3 → SiH(OMe)2 + OCH3⁻", "ωB97M-V": 3.75, "PBE0-D3(BJ)": 3.52, "r²SCAN-D4": 3.47, "B2GP-PLYP-D3(BJ)": 3.69, "CCSD(T)": 3.76}, {"member": "e⁻ + GeH(OMe)3 → GeH(OMe)2 + OCH3⁻", "ωB97M-V": 2.36, "PBE0-D3(BJ)": 2.27, "r²SCAN-D4": 2.18, "B2GP-PLYP-D3(BJ)": 2.43, "CCSD(T)": 2.52}, {"member": "e⁻ + SnH(OMe)3 → SnH(OMe)2 + OCH3⁻", "ωB97M-V": 1.76, "PBE0-D3(BJ)": 1.65, "r²SCAN-D4": 1.56, "B2GP-PLYP-D3(BJ)": 1.78, "CCSD(T)": 1.88}], "agreement": {"margin": 0.05, "all methods": {"on_each_member's_sign": {"agree": 3, "disagree": 0}, "on_each_pair's_order": {"agree": 3, "disagree": 0}}, "PBE0-D3(BJ) against ωB97M-V": {"on_each_member's_sign": {"agree": 3, "disagree": 0}, "on_each_pair's_order": {"agree": 3, "disagree": 0}, "mean_difference": -0.143, "mean_absolute_difference_as_percent_of_the_mean_size": 5.5, "mean_absolute_difference_in_changes_between_members_as_percent_of_their_mean_size": 7.0}, "r²SCAN-D4 against ωB97M-V": {"on_each_member's_sign": {"agree": 3, "disagree": 0}, "on_each_pair's_order": {"agree": 3, "disagree": 0}, "mean_difference": -0.22, "mean_absolute_difference_as_percent_of_the_mean_size": 8.4, "mean_absolute_difference_in_changes_between_members_as_percent_of_their_mean_size": 5.0}, "B2GP-PLYP-D3(BJ) against ωB97M-V": {"on_each_member's_sign": {"agree": 3, "disagree": 0}, "on_each_pair's_order": {"agree": 3, "disagree": 0}, "mean_difference": 0.01, "mean_absolute_difference_as_percent_of_the_mean_size": 1.9, "mean_absolute_difference_in_changes_between_members_as_percent_of_their_mean_size": 6.5}, "CCSD(T) against ωB97M-V": {"on_each_member's_sign": {"agree": 3, "disagree": 0}, "on_each_pair's_order": {"agree": 3, "disagree": 0}, "mean_difference": 0.0967, "mean_absolute_difference_as_percent_of_the_mean_size": 3.7, "mean_absolute_difference_in_changes_between_members_as_percent_of_their_mean_size": 7.5}}}, {"quantity": "the threshold at 0 K of dissociative ionisation, in eV", "methods_and_checks": ["A threshold is the least energy that an electron has to bring for the parts at rest, with no barrier or resonance calculated, and a negative one means that the step gives out energy. Single points in PySCF, in a triple-zeta basis with diffuse functions (quadruple zeta for CCSD(T)), on ωB97X-D3(BJ) structures, with a shared spin–orbit shift and, unless the value is vertical, zero-point energy. A member may never have been made. Each ion has the lowest form that any start reached. Other isomers weren't searched for, and may lie lower. The check that follows covers only the members that are marked as within it. On 16 measured thresholds of dissociative ionisation (of halomethanes, three hydrides and three carbonyls), ωB97M-V is off by a mean of 0.25 eV (2.1%), which passes the limit of 3% that was set beforehand, as do its trends."], "members": [{"member": "e⁻ + SiH(OMe)3 → SiH(OMe)2⁺ + OCH3 + 2 e⁻", "ωB97M-V": 11.45, "PBE0-D3(BJ)": 11.35, "r²SCAN-D4": 11.35, "B2GP-PLYP-D3(BJ)": 11.45, "CCSD(T)": 11.62}, {"member": "e⁻ + GeH(OMe)3 → GeH(OMe)2⁺ + OCH3 + 2 e⁻", "ωB97M-V": 10.86, "PBE0-D3(BJ)": 10.73, "r²SCAN-D4": 10.71, "B2GP-PLYP-D3(BJ)": 10.88, "CCSD(T)": 11.02}, {"member": "e⁻ + SnH(OMe)3 → SnH(OMe)2⁺ + OCH3 + 2 e⁻", "ωB97M-V": 10.57, "PBE0-D3(BJ)": 10.4, "r²SCAN-D4": 10.39, "B2GP-PLYP-D3(BJ)": 10.56, "CCSD(T)": 10.72}], "agreement": {"margin": 0.05, "all methods": {"on_each_member's_sign": {"agree": 3, "disagree": 0}, "on_each_pair's_order": {"agree": 3, "disagree": 0}}, "PBE0-D3(BJ) against ωB97M-V": {"on_each_member's_sign": {"agree": 3, "disagree": 0}, "on_each_pair's_order": {"agree": 3, "disagree": 0}, "mean_difference": -0.133, "mean_absolute_difference_as_percent_of_the_mean_size": 1.2, "mean_absolute_difference_in_changes_between_members_as_percent_of_their_mean_size": 8.0}, "r²SCAN-D4 against ωB97M-V": {"on_each_member's_sign": {"agree": 3, "disagree": 0}, "on_each_pair's_order": {"agree": 3, "disagree": 0}, "mean_difference": -0.143, "mean_absolute_difference_as_percent_of_the_mean_size": 1.3, "mean_absolute_difference_in_changes_between_members_as_percent_of_their_mean_size": 9.1}, "B2GP-PLYP-D3(BJ) against ωB97M-V": {"on_each_member's_sign": {"agree": 3, "disagree": 0}, "on_each_pair's_order": {"agree": 3, "disagree": 0}, "mean_difference": 0.00333, "mean_absolute_difference_as_percent_of_the_mean_size": 0.1, "mean_absolute_difference_in_changes_between_members_as_percent_of_their_mean_size": 3.4}, "CCSD(T) against ωB97M-V": {"on_each_member's_sign": {"agree": 3, "disagree": 0}, "on_each_pair's_order": {"agree": 3, "disagree": 0}, "mean_difference": 0.16, "mean_absolute_difference_as_percent_of_the_mean_size": 1.5, "mean_absolute_difference_in_changes_between_members_as_percent_of_their_mean_size": 2.3}}}, {"quantity": "the threshold at 0 K of dissociative attachment, with the electron on what remains, in eV", "methods_and_checks": ["A threshold is the least energy that an electron has to bring for the parts at rest, with no barrier or resonance calculated, and a negative one means that the step gives out energy. Single points in PySCF, in a triple-zeta basis with diffuse functions (quadruple zeta for CCSD(T)), on ωB97X-D3(BJ) structures, with a shared spin–orbit shift and, unless the value is vertical, zero-point energy. A member may never have been made. Each ion has the lowest form that any start reached. Other isomers weren't searched for, and may lie lower. Thresholds of attachment aren't checked against measurements."], "members": [{"member": "e⁻ + SiH(OMe)3 → SiH(OMe)2⁻ + OCH3", "ωB97M-V": 3.84, "PBE0-D3(BJ)": 3.72, "r²SCAN-D4": 3.75, "B2GP-PLYP-D3(BJ)": 4.04, "CCSD(T)": 4.01}, {"member": "e⁻ + GeH(OMe)3 → GeH(OMe)2⁻ + OCH3", "ωB97M-V": 1.67, "PBE0-D3(BJ)": 1.62, "r²SCAN-D4": 1.57, "B2GP-PLYP-D3(BJ)": 1.89, "CCSD(T)": 1.93}, {"member": "e⁻ + SnH(OMe)3 → SnH(OMe)2⁻ + OCH3", "ωB97M-V": 0.63, "PBE0-D3(BJ)": 0.55, "r²SCAN-D4": 0.51, "B2GP-PLYP-D3(BJ)": 0.74, "CCSD(T)": 0.81}], "agreement": {"margin": 0.05, "all methods": {"on_each_member's_sign": {"agree": 3, "disagree": 0}, "on_each_pair's_order": {"agree": 3, "disagree": 0}}, "PBE0-D3(BJ) against ωB97M-V": {"on_each_member's_sign": {"agree": 3, "disagree": 0}, "on_each_pair's_order": {"agree": 3, "disagree": 0}, "mean_difference": -0.0833, "mean_absolute_difference_as_percent_of_the_mean_size": 4.1, "mean_absolute_difference_in_changes_between_members_as_percent_of_their_mean_size": 2.2}, "r²SCAN-D4 against ωB97M-V": {"on_each_member's_sign": {"agree": 3, "disagree": 0}, "on_each_pair's_order": {"agree": 3, "disagree": 0}, "mean_difference": -0.103, "mean_absolute_difference_as_percent_of_the_mean_size": 5.0, "mean_absolute_difference_in_changes_between_members_as_percent_of_their_mean_size": 0.9}, "B2GP-PLYP-D3(BJ) against ωB97M-V": {"on_each_member's_sign": {"agree": 3, "disagree": 0}, "on_each_pair's_order": {"agree": 3, "disagree": 0}, "mean_difference": 0.177, "mean_absolute_difference_as_percent_of_the_mean_size": 8.6, "mean_absolute_difference_in_changes_between_members_as_percent_of_their_mean_size": 3.4}, "CCSD(T) against ωB97M-V": {"on_each_member's_sign": {"agree": 3, "disagree": 0}, "on_each_pair's_order": {"agree": 3, "disagree": 0}, "mean_difference": 0.203, "mean_absolute_difference_as_percent_of_the_mean_size": 9.9, "mean_absolute_difference_in_changes_between_members_as_percent_of_their_mean_size": 2.8}}}]}